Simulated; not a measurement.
{"formula": "NdPdSb2", "space_group": "P4/nmm", "property": "relaxed structure and formation energy", "method": {"name": "r²SCAN", "program": "our DFT code", "known_error": "On compounds of trivalent lanthanides with 4f in the core in our tests, it missed measured volumes by 1.5% and five formation enthalpies by 0.1 eV per atom on average. Its competing phases and elements may have used one too. Put on one zero, their energies agreed within 0.13 meV per atom in nine of ten, but about one magnetic run in fifty ended in another state."}, "notes": ["A learned potential took the relaxation's first steps, and DFT finished it. No distortion of lower symmetry was looked for, except any that an order of spins or orbitals brings, so the crystal may be unstable against one.", "The values with spin–orbit coupling rest on a further run, with no atom moved. All the others leave it out. The coupling's change in the states at the Fermi level is from a coarse mesh of k-points, which in our tests left it up to 0.06 per eV per atom off.", "The hull is built from a list of measured and predicted phases of these elements, in the same method. Most of those were relaxed by a learned potential and then loosely by DFT, which in a few left the potential's cell as it was.", "The states at the Fermi level are averaged over about 0.1 eV.", "A label such as Sb1 counts that element's sites, in the structure's order.", "Our list of phases has no other structure of this formula, so none was compared.", "Nd is calculated as trivalent, with its 4f electrons held in the core, so their moment and levels are left out. Its PAW file is pslibrary's, regenerated with an added f projector that was set by agreement with VASP.", "Holding 4f in the core leaves false steps in formation energy from one lanthanide to the next. The energy above the hull mostly cancels these steps. A frozen 4f shell overstates the lanthanides' contraction. In our r²SCAN tests against measured cells, insulators' volumes were typically 2% too large with Pr or Nd and 1 to 2% too small with Dy to Tm, against 0.5% too large with Y, La or Lu.", "Its values with spin–orbit coupling are our DFT code's without it, plus the changes that VASP finds in r²SCAN, since our DFT code can't add it with our PAW files that hold 4f electrons in the core."], "structure": {"origin_choice": 2, "cell": {"a": 4.476, "c": 9.943}, "sites": [["Nd", "2c", 0.25, 0.25, 0.2495], ["Pd", "2a", 0.75, 0.25, 0], ["Sb", "2b", 0.75, 0.25, 0.5], ["Sb", "2c", 0.25, 0.25, 0.8507]], "relaxed_in": "r²SCAN", "before_relaxation": {"source": "a calculated one from the Materials Project", "space_group": "P4/nmm", "origin_choice": 2, "cell": {"a": 4.496, "c": 9.883}, "sites": [["Nd", "2c", 0.25, 0.25, 0.2492], ["Pd", "2a", 0.75, 0.25, 0], ["Sb", "2b", 0.75, 0.25, 0.5], ["Sb", "2c", 0.25, 0.25, 0.8513]]}}, "values": {"formation_energy_eV_per_atom": -0.935, "energy_above_hull_meV_per_atom": 18, "band_gap_eV": 0.0, "states_at_fermi_level_per_eV_per_atom": 0.61, "unenhanced_sommerfeld_coefficient_mJ_per_K2_per_mol_of_atoms": 1.43, "density_g_per_cm3": 8.24, "volume_Å3_per_atom": 24.91, "magnetic_order_without_4f_moments": "none", "formation_energy_with_spin_orbit_eV_per_atom": -0.93, "band_gap_with_spin_orbit_eV": 0.0, "states_at_fermi_level_with_spin_orbit_per_eV_per_atom": 0.62, "dimensions_of_bonding": 3, "is_polar": false, "nearest_neighbours_Å": {"Pd–Sb": 2.69, "Sb–Sb": 3.17, "Nd–Sb": 3.32}, "neighbours": {"Nd": "8 Sb (4 at 3.32 and 4 at 3.35 Å) and 4 Pd at 3.34 Å [distorted cuboctahedron; 1 more Sb at 3.96 Å]", "Pd": "4 Sb at 2.69 Å, 4 Pd at 3.17 Å and 4 Nd at 3.34 Å", "Sb1": "4 Sb at 3.17 Å and 4 Nd at 3.35 Å", "Sb2": "4 Pd at 2.69 Å and 4 Nd at 3.32 Å [1 more Nd at 3.96 Å]"}, "lowest_mixture_of_other_formulas": [{"formula": "PdSb2", "space_group": "Pa-3", "share_of_atoms": 0.375, "formation_energy_eV_per_atom": -0.344, "structure_is_from": "the Materials Project"}, {"formula": "NdPdSb", "space_group": "F-43m", "share_of_atoms": 0.375, "formation_energy_eV_per_atom": -1.23, "structure_is_by_analogy": true}, {"formula": "NdSb", "space_group": "Fm-3m", "share_of_atoms": 0.25, "formation_energy_eV_per_atom": -1.449, "structure_is_from": "the Materials Project"}], "energy_above_that_mixture_meV_per_atom": 18}, "measured": ["Measured: volume 23.91 Å³/atom (diffraction)."], "notes_on_the_results": {"notes": ["The formation energy is relative to double hcp Nd, fcc Pd (ferromagnetic in r²SCAN, unlike the real metal; the moments lower it by about 10 meV per atom) and rhombohedral Sb.", "The relaxed crystal is itself among the listed phases, one from the Materials Project, and the Materials Project or the COD lists a sample in its space group.", "No lower state came from starting with parallel or opposed spins."]}, "run_times": {"relaxation_and_ground_state": ["The learned potential PET-OMat, first guess at the structure, which DFT may not use (8 atoms): 7 s on 4 vCPUs (Intel Xeon).", "Our DFT code, r²SCAN single point, 10 runs: from 10 s (8 atoms, 196 k-points, light settings) to 33 s (16 atoms, 98 k-points, spin-polarised, light settings) on 4 vCPUs (AMD EPYC), summing to 2.8 min.", "Our DFT code, r²SCAN single point, 2 runs (16 atoms, spin-polarised, light settings): 17 s (100 k-points) and 17 s (96 k-points) on 16 vCPUs (AMD EPYC).", "Our DFT code, r²SCAN relaxation (8 atoms, 196 k-points, 5 steps): 20 s on 4 vCPUs (AMD EPYC).", "Our DFT code, r²SCAN single point with band energies (8 atoms, 256 k-points, bands at 115 k-points): 25 s on 4 vCPUs (AMD EPYC)."]}}